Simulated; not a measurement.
{"property": "local vibrational modes of a defect", "host": "bulk 2H-WSe₂", "formula": "WSe2", "defect": "N on a site of Se paired with an interstitial H", "symbol": "N_Se–H_i", "charge": "0", "space_group_of_the_host": "P6_3/mmc", "series": ["Local modes of an interstitial H paired with another defect, in bulk 2H-WSe₂", "Local modes of N_Se–H_i in bulk 2H-WSe₂, by charge", "Local modes of N_Se–H_i(0) across hosts"], "method": "Every value is calculated by DFT, and not measured, in the plane-wave PAW program VASP 6.6.1, and is in the meta-GGA r²SCAN unless it's under another method's name. The cell has 72 sites, on the measured lattice (Schutte et al., Journal of Solid State Chemistry, 1987, doi:10.1016/0022-4596(87)90057-0), with one mean-value k-point, a cutoff of 500 eV and the PAW files H_GW, N_GW_new, Se_GW and W_sv_GW. Each run began with a rough one in PBEsol. The form and spin that it starts from were the lowest at this charge in HSE06, in a search of many sites, shapes and spins in our DFT code, on an earlier build, in which this charge is stable for some Fermi levels. That leaves out states whose carrier spreads into the host's bands. Such a search misses a lower form in about 4% of cases. r²SCAN relaxed that start, and moved each light atom (H#2 and N#1) by ±0.02 Å along three axes. The other force constants began as the perfect supercell's in r²SCAN, with guessed springs for new bonds. Those that a local mode needs were then calculated, by further moves along it, until at least 95% of it lay along calculated moves. That analysis is by our own code. To compare methods, the screened hybrid HSE06 and the GGAs PBEsol and RPBE were each set to relax the defect in that cell, and to move it there along the highest of those modes, up to three (only the highest of a degenerate set), allowing for a small change in their shape. All keep that one lattice. Each method's own would change its values. A stretch's anharmonic levels solve Schrödinger's equation on r²SCAN's curve along that mode alone. That leaves out its coupling to bends, rotation and the neighbours' own motion, which matters most for H between two atoms or in a strong hydrogen bond. There is no dispersion term, spin–orbit coupling, temperature or zero-point expansion of the lattice.", "lab_check": "For modes of H, r²SCAN passed a check against 43 measured lines, mostly stretches, in Si, Ge, III–V and II–VI compounds and oxides. Taking the anharmonic fundamental where one is given, it was 3.3% off on average and 12% at worst, and its changes between defects in one host were 15% off, with the right sign in all 61 that were over 3%. Ten of those stretches have only a harmonic value, which was 5% too high on average. With the same anharmonic shifts, HSE06 was about 4% off (mostly too high), PBEsol 6% (mostly too low) and RPBE 3%. For modes of heavier atoms, r²SCAN passed a check against 45 measured lines in semiconductors, with none in an oxide. It found no mode for one. Its harmonic values of the rest were 2.0% off on average and 9% at worst, and its changes between defects in one host were 8% off, with the right sign in 269 of the 270 that were over 3%. HSE06 was about 2% off, and PBEsol and RPBE 3 to 4% too low. Over both H and heavier atoms, 45 isotope shifts were 4.6% off. Most of the measured lines were read in abstracts, reviews and tables, and no mode in a gap of the host's bands was among them.", "known_error": "In 95 defects in oxides, nitrides and other crystals with wide gaps, a cell of about twice this size changed local modes by 0.5% on average and 2.6% at most, but for one that relaxed otherwise. A 2×2×2 k-mesh changed those of about 120 defects by 0.2% on average and 3% at most. Harder PAW files at 950 eV changed 115 defects' modes by 0.5% on average and 7% at most. Moving every atom changed three defects' by at most 0.2%. A mode near a band's edge can count as local in one cell and not in another, and one can be missed if it's weakly localised, above all in a gap, or if it lies mostly on a displaced neighbour. Under 1,000 cm⁻¹ HSE06's values, which come from its forces, are now and then rough. ", "definitions": "A local mode here lies outside the perfect crystal's phonon bands (over 1% above their top, or in a gap and 2.5% clear of them), and has at least 30% of its kinetic energy on the light atoms and their neighbours. The defect's other atoms may have modes of their own, which are given apart, and only where they were calculated and lie over 2% above the bands. The point group is that of the atoms within about 3 Å of the defect, to 0.05 Å. Modes that it makes degenerate are given as one, at their mean, since the cell's shape and its k-points can split them, and can lower the point group too. Wavenumbers are harmonic unless they're called anharmonic, and are for each element's commonest isotope. Whether a mode shows in infrared absorption or Raman scattering isn't calculated. A light atom's force constants and own wavenumbers are with every other atom held, along its three principal axes, and aren't lines of a spectrum. Its quartiles are those of the wavenumbers among which its kinetic energy along that axis is shared once all atoms move. Inside the host's bands these are rough, since they rest mostly on the perfect crystal's force constants, and are no sharp lines. A small v is a vacancy.", "structure_in_r²SCAN": {"shape": "One N lies 0.63 Å from a 3-fold site of Se, with 1 H at 1.02 Å and 3 W at 2.10 Å. One H lies between the sites, with 1 N at 1.02 Å, 3 W at 2.76 Å and 6 Se at 3.24 Å. Those two atoms are 1.02 Å apart.", "point_group": "C3v", "atoms_Å": {"N#1": "0.000 0.000 0.000", "H#2": "-0.002 0.001 1.017", "W#3": "1.569 -0.909 -1.063", "W#4": "-0.003 1.811 -1.065", "W#5": "-1.569 -0.905 -1.065"}, "largest_force_left_eV/Å": 0.009}, "electrons_in_r²SCAN": {"net_spin_μB": 0, "least_gap_within_one_spin_at_the_k_point_eV": 1.75, "energies_of_other_net_spins_above_it_unrelaxed_eV": {"2 μB": 1.71}}, "top_of_the_host's_phonon_bands_in_r²SCAN": "313 cm⁻¹, from the force constants of a perfect cell of 120 sites. Those lack the long-range field of the longest longitudinal optical waves, which may lie higher, or in a gap. Without that field a gap among the optical bands can also close, and a mode in it then isn't listed.", "local_modes": [{"r²SCAN_wavenumber_cm⁻¹": 3460, "degeneracy": 1, "lies": "1005% above the host's phonon bands", "motion": "It mainly stretches N#1–H#2.", "shares_of_its_kinetic_energy": {"H#2": 0.93, "N#1": 0.07}, "moves_for_a_longest_of_1": {"N#1": "0.00 0.00 -0.07", "H#2": "0.00 0.00 1.00"}, "changes_of_bonds_with_those_moves": {"N#1–H#2": 1.07}, "direction_of_H#2's_move": "0° from the c axis", "isotopes_in_r²SCAN": [{"change": "D in place of H at H#2", "wavenumber_cm⁻¹": 2532, "shift_cm⁻¹": -928.0, "ratio_of_H's_to_D's": 1.366}, {"change": "¹⁵N in place of ¹⁴N at N#1", "wavenumber_cm⁻¹": 3452, "shift_cm⁻¹": -7.9}], "anharmonic_in_r²SCAN": {"fundamental_cm⁻¹": 3305, "change_from_the_harmonic_%": -4.5, "first_overtone_cm⁻¹": 6451, "fundamental_with_D_cm⁻¹": 2450, "ratio_of_H's_to_D's": 1.349, "change_in_N#1–H#2_in_Å_and_energy_in_eV": ["-0.259 2.623", "-0.130 0.466", "0.000 0.000", "0.130 0.264", "0.259 0.820", "0.389 1.446"]}, "by_method_cm⁻¹": {"r²SCAN": 3460, "HSE06": 3522, "PBEsol": 3362, "RPBE": 3425}, "methods'_range_as_%_of_their_mean": 4.7}, {"r²SCAN_wavenumber_cm⁻¹": 907, "degeneracy": 2, "split_in_this_cell_into_cm⁻¹": [910, 904], "lies": "190% above the host's phonon bands", "motion": "H#2 moves across its bond to N#1: a bend, or wag.", "shares_of_its_kinetic_energy": {"H#2": 0.91, "N#1": 0.09}, "isotopes_in_r²SCAN": [{"change": "D in place of H at H#2", "wavenumber_cm⁻¹": 689, "shift_cm⁻¹": -217.9, "ratio_of_H's_to_D's": 1.316}, {"change": "¹⁵N in place of ¹⁴N at N#1", "wavenumber_cm⁻¹": 904, "shift_cm⁻¹": -2.7}], "by_method_cm⁻¹": {"r²SCAN": 910, "HSE06": 927, "PBEsol": 870, "RPBE": 878}, "methods'_range_as_%_of_their_mean": 6.3}, {"r²SCAN_wavenumber_cm⁻¹": 592, "degeneracy": 1, "lies": "89% above the host's phonon bands", "shares_of_its_kinetic_energy": {"N#1": 0.88, "H#2": 0.07}, "moves_for_a_longest_of_1": {"N#1": "0.00 0.00 0.99", "H#2": "-0.02 0.00 1.00"}, "changes_of_bonds_with_those_moves": {"N#1–W#4": 0.53, "N#1–W#3": 0.54, "N#1–W#5": 0.53}, "direction_of_N#1's_move": "0° from the c axis", "isotopes_in_r²SCAN": [{"change": "D in place of H at H#2", "wavenumber_cm⁻¹": 574, "shift_cm⁻¹": -18.8, "ratio_of_H's_to_D's": 1.033}, {"change": "¹⁵N in place of ¹⁴N at N#1", "wavenumber_cm⁻¹": 575, "shift_cm⁻¹": -17.7}], "by_method_cm⁻¹": {"r²SCAN": 592, "HSE06": 599, "PBEsol": 579, "RPBE": 574}, "methods'_range_as_%_of_their_mean": 4.3}, {"r²SCAN_wavenumber_cm⁻¹": 536, "degeneracy": 2, "split_in_this_cell_into_cm⁻¹": [538, 534], "lies": "71% above the host's phonon bands", "shares_of_its_kinetic_energy": {"N#1": 0.87, "H#2": 0.09}, "isotopes_in_r²SCAN": [{"change": "D in place of H at H#2", "wavenumber_cm⁻¹": 501, "shift_cm⁻¹": -35.3, "ratio_of_H's_to_D's": 1.07}, {"change": "¹⁵N in place of ¹⁴N at N#1", "wavenumber_cm⁻¹": 521, "shift_cm⁻¹": -15.8}]}, {"r²SCAN_wavenumber_cm⁻¹": 153, "degeneracy": 1, "lies": "in the gap between the host's phonon bands, from 147 to 175 cm⁻¹", "motion": "It's mostly a motion of other atoms, with under a tenth of its kinetic energy on H#2 and N#1.", "shares_of_its_kinetic_energy": {"W#3": 0.25, "W#5": 0.2, "W#4": 0.19}, "moves_for_a_longest_of_1": {"N#1": "0.02 -0.04 -0.72", "H#2": "0.01 -0.04 -0.70", "W#3": "0.84 -0.54 -0.10", "W#4": "-0.11 0.88 -0.08", "W#5": "-0.80 -0.38 -0.09"}, "changes_of_bonds_with_those_moves": {"N#1–W#4": 0.47, "N#1–W#3": 0.51, "N#1–W#5": 0.45}}], "light_atoms_in_r²SCAN": [{"atom": "H#2", "neighbours_Å": {"N#1": 1.017}, "principal_axes": [{"axis": "0.00 0.00 1.00", "force_constant_eV/Å²": 41.4, "own_wavenumber_cm⁻¹": 3343, "quartiles_cm⁻¹": [3460, 3460, 3460]}, {"axis": "0.96 -0.27 0.00", "force_constant_eV/Å²": 2.87, "own_wavenumber_cm⁻¹": 880, "quartiles_cm⁻¹": [910, 910, 910]}, {"axis": "0.27 0.96 0.00", "force_constant_eV/Å²": 2.83, "own_wavenumber_cm⁻¹": 874, "quartiles_cm⁻¹": [900, 900, 900]}], "harmonic_zero_point_energy_saved_by_D_meV": 90}, {"atom": "N#1", "neighbours_Å": {"H#2": 1.017, "W#4": 2.101, "W#3": 2.101, "W#5": 2.102}, "principal_axes": [{"axis": "0.00 0.00 1.00", "force_constant_eV/Å²": 58.3, "own_wavenumber_cm⁻¹": 1064, "quartiles_cm⁻¹": [590, 590, 590]}, {"axis": "-0.67 0.74 0.00", "force_constant_eV/Å²": 17.0, "own_wavenumber_cm⁻¹": 574, "quartiles_cm⁻¹": [540, 540, 540]}, {"axis": "0.74 0.67 0.00", "force_constant_eV/Å²": 16.7, "own_wavenumber_cm⁻¹": 570, "quartiles_cm⁻¹": [530, 530, 530]}]}], "bonds_by_method_Å": {"N#1–H#2": {"r²SCAN": 1.017, "HSE06": 1.014, "PBEsol": 1.028, "RPBE": 1.021}}, "host_crystal": {"primitive_cell_Å": ["3.2820 0.0000 0.0000", "-1.6410 2.8423 0.0000", "0.0000 0.0000 12.9600"], "supercell_matrices": {"72 sites": [[-2, 2, 0], [-4, -2, 0], [1, 0, 1]]}}, "run_times": ["r²SCAN relaxation, force constants and local modes, in VASP, in the small cell (73 atoms): 2,107 s on 32 vCPUs (Intel Xeon).", "HSE06 relaxation and displacements, in VASP, in the small cell (73 atoms): 4,678 s on 32 vCPUs (Intel Xeon).", "PBEsol relaxation and displacements, in VASP, in the small cell (73 atoms): 841 s on 16 vCPUs (Intel Xeon).", "RPBE relaxation and displacements, in VASP, in the small cell (73 atoms): 802 s on 16 vCPUs (AMD EPYC).", "r²SCAN single point at another spin, in VASP, in the small cell (73 atoms): 132 s on 32 vCPUs (Intel Xeon)."]}